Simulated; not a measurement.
{"formula": "LaTe", "space_group": "Fm-3m", "property": "relaxed structure and ground state", "method": {"name": "r²SCAN", "program": "VASP 6.6.1", "in_general": "The crystal is relaxed with density functional theory in VASP, a plane-wave PAW code, using r²SCAN, a meta-GGA functional, with spin. DFT starts from a learned potential's guess (PET-MAD or PET-OMat) where that lies near the starting structure, and from the starting structure too where the guess goes far. A few collinear magnetic orders are tried wherever a moment survives, and the relaxation keeps the starting symmetry unless such an order lowers it. All this is at 0 K, for perfectly ordered crystals, without zero-point energy, spin–orbit coupling, a Hubbard U or long-range dispersion forces. VASP gives the energies, forces and stresses, and our own optimiser moves the atoms and the cell, with the stress corrected for the finite cutoff."}, "structure": {"cell": {"a": 6.493}, "sites": [["La", "4a", 0, 0, 0], ["Te", "4b", 0.5, 0.5, 0.5]], "relaxed_in": "r²SCAN", "starting_structure": "a measured one from the Crystallography Open Database", "before_relaxation": {"space_group": "Fm-3m", "cell": {"a": 6.436}, "sites": [["La", "4a", 0, 0, 0], ["Te", "4b", 0.5, 0.5, 0.5]]}}, "values": {"volume_Å3_per_atom": 34.22, "density_g_per_cm3": 6.47, "formation_energy_eV_per_atom": -1.837, "cohesive_energy_eV_per_atom": 4.94, "band_gap_eV": 0.0, "magnetic_order": "none"}, "measured": ["Measured at an unlisted temperature: a = 6.436 Å (Ramsey et al., Inorganic Chemistry 4, 1154, 1965; COD 4344351). The relaxed volume is 2.7% larger."], "notes_on_the_results": {"notes": ["Relaxed LaTe: space group Fm-3m, 2 atoms in the primitive cell, 34.22 Å³ per atom, 6.47 g/cm³", "Neighbours: La has 6 Te at 3.25 Å [LaTe₆ octahedron]. Te has 6 La at 3.25 Å.", "Formation energy: −1.837 eV per atom, from double hcp La (space group P6_3/mmc) and trigonal Te (space group P3_121).", "Magnetism: no moments. No lower state came from starting with parallel spins.", "Band gap (r²SCAN): none, so it is a metal. The density of states at the Fermi level, averaged over about 0.1 eV, is 0.71 per eV per atom."]}, "run_times": {"this_calculation": ["VASP, r²SCAN single point, 3 runs (2 atoms, light settings): from 14 s (8×8×8 k-mesh) to 36 s (8×8×8 k-mesh, spin-polarised) on 4 vCPUs (Intel Xeon), summing to 70 s.", "The learned potential PET-OMat, finite-difference Hessian to precondition DFT's relaxation, 2 runs (2 atoms): 12 to 16 s each on 4 vCPUs (AMD EPYC).", "VASP, r²SCAN relaxation, 2 runs (2 atoms): 45 s (9×9×9 k-mesh, 2 steps) and 1.8 min (12×12×12 k-mesh, 3 steps) on 4 vCPUs (Intel Xeon).", "VASP, r²SCAN single point with band energies (2 atoms, 9×9×9 k-mesh, bands at 72 k-points): 35 s on 4 vCPUs (Intel Xeon).", "Together these used 19 vCPU-minutes."]}}